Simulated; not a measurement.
{"formula": "C11H12N2O9", "space_group": "P-1", "property": "spin–orbit splittings at the band edges", "method": {"name": "r²SCAN with spin–orbit coupling", "program": "dft", "known_error": "In our tests on 11 semiconductors with no atom heavier than tellurium, r²SCAN's split-off energies were typically 5% under the measured ones (in Carrier and Wei, arXiv:cond-mat/0403409), while its gaps are usually too narrow, and its spin splittings have had only one test against measurement (Sakano et al., arXiv:1205.3005)."}, "notes": ["The bands, and so the gap, were made self-consistent with spin–orbit coupling, with no atom moved.", "The crystal has an inversion, which with time reversal keeps every level twofold, so no band's spins are split.", "Coordinates of k are in the reciprocal axes of the conventional cell.", "The remaining notes are on the crystal's structure and ground state.", "In a crystal of molecules, the gap in r²SCAN+rVV10 was typically 35 to 45% narrower than by G₀W₀ in our tests."], "structure": {"cell": {"a": 6.302, "b": 9.598, "c": 10.391, "alpha": 79.38, "beta": 79.33, "gamma": 83.82}, "sites": [["C", "2i", 0.0538, 0.1722, 0.0729], ["C", "2i", 0.2235, 0.7447, 0.3601], ["C", "2i", 0.2395, 0.1638, 0.9589], ["C", "2i", 0.2341, 0.8757, 0.3956], ["C", "2i", 0.2335, 0.617, 0.4531], ["C", "2i", 0.2571, 0.2928, 0.177], ["C", "2i", 0.2478, 0.6289, 0.5858], ["C", "2i", 0.2497, 0.8814, 0.5256], ["C", "2i", 0.256, 0.7598, 0.621], ["C", "2i", 0.2632, 0.4976, 0.6836], ["C", "2i", 0.4467, 0.285, 0.0655], ["H", "2i", 0.0408, 0.92, 0.9097], ["H", "2i", 0.0518, 0.7309, 0.9498], ["H", "2i", 0.1546, 0.3912, 0.1559], ["H", "2i", 0.1846, 0.1711, 0.8644], ["H", "2i", 0.2274, 0.9717, 0.322], ["H", "2i", 0.2479, 0.4198, 0.5048], ["H", "2i", 0.27, 0.7677, 0.7212], ["H", "2i", 0.3121, 0.2902, 0.2709], ["H", "2i", 0.3008, 0.4195, 0.8618], ["H", "2i", 0.3423, 0.0652, 0.9776], ["H", "2i", 0.4467, 0.8114, 0.913], ["H", "2i", 0.541, 0.3774, 0.0472], ["O", "2i", 0.1328, 0.1733, 0.1929], ["O", "2i", 0.2042, 0.86, 0.1482], ["O", "2i", 0.1873, 0.632, 0.188], ["O", "2i", 0.2341, 0.4911, 0.4203], ["O", "2i", 0.2629, 0.1245, 0.4776], ["O", "2i", 0.2702, 0.3788, 0.652], ["O", "2i", 0.2723, 0.516, 0.8039], ["O", "2i", 0.2713, 0.0202, 0.6805], ["O", "2i", 0.3713, 0.2811, 0.944], ["N", "2i", 0.2042, 0.7449, 0.2228], ["N", "2i", 0.2618, 0.018, 0.564]], "relaxed_in": "r²SCAN+rVV10", "starting_structure": "a measured one from the Crystallography Open Database"}, "values": {"r²SCAN_gap_without_the_coupling_eV": 2.14, "r²SCAN_gap_with_the_coupling_eV": 2.14, "valence_top_at": "near k = (0.5, 0.33, 0.5)", "conduction_bottom_at": "near k = (0.5, 0, 0.08)", "valence_spin_splitting_meV": 0, "valence_spin_splitting_coefficient_α_eV_Å": 0, "conduction_spin_splitting_meV": 0, "conduction_spin_splitting_coefficient_α_eV_Å": 0}, "ground_state": {"method": "r²SCAN+rVV10", "program": "dft", "energy_above_hull_meV_per_atom": 414, "magnetic_order": "none"}, "notes_on_the_results": {"notes": ["Without the coupling, neither edge is a threefold level that lies clear of the other bands, so no split-off energy is given.", "The remaining notes are on the crystal's structure and ground state.", "Its volume ends 9% smaller than in the measured structure from which it began. The calculation leaves out thermal and zero-point expansion."]}, "run_times": {"this_property": ["r²SCAN single point, 2 runs (68 atoms): 10 s (18 k-points) and 18 s (72 k-points) on 16 vCPUs (AMD EPYC).", "r²SCAN single point with band energies, 2 runs (68 atoms, 18 k-points): 11 s (bands at 30 k-points) and 24 s (bands at 75 k-points) on 16 vCPUs (AMD EPYC).", "r²SCAN+SOC single point with band energies (68 atoms, 18 k-points, with a search for the band edges over many further k-points): 29 s on 16 vCPUs (AMD EPYC).", "Together these used 25 vCPU-minutes."]}}